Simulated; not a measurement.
{"reaction": "Mo(NtBu)2Cl2 → Mo(NtBu)2Cl + Cl", "what": "Loss of Cl from bis(tert-butylimido)dichloromolybdenum as a radical, in the gas", "ligands": {"NtBu": "tert-butylimido"}, "about": "Each species is calculated as one uncharged molecule in vacuum, in its lowest form found, whatever its form in a real solid, liquid or vapour. Molecules are chosen to fill series, and some have never been made.", "series": ["Loss of X from Mo(NtBu)2X2 as a radical, in the gas"], "method": {"program": "The DFT code, in Gaussian basis sets, with all electrons and scalar relativity (X2C).", "structures": "Shapes, conformers and spins were searched with the learned potential OrbMol-v2. The lowest few of each spin were then relaxed in PBE0-D3(BJ), which also gave the harmonic vibrations. That used x2c-TZVPPall on C and H, and the energies' basis on other atoms.", "energies": "Single points on those structures, each with a search for lower electronic states, in x2c-TZVPPall (quadruple zeta from K on) with added diffuse functions, and with no counterpoise correction. Open shells are unrestricted, and so is a singlet where that lowers it. Each species has the spin that is lowest in ωB97M-V, which is the main method. ωB97M(2) is a double hybrid. Its second-order term can fail badly for a partly filled d shell, above all in the first row.", "CCSD(T)": "On restricted Hartree–Fock orbitals, in x2c-TZVPPall, plus MP2's change on going to x2c-QZVPPall with added diffuse functions. Hf to Hg instead have cc-pwCVTZ-PP and cc-pwCVQZ-PP, with core potentials. The valence is correlated, with any shells just under it, and the rest is frozen. It isn't extrapolated to a complete basis.", "thermal_terms": "An ideal gas at 1 bar, of rigid rotors with PBE0-D3(BJ)'s unscaled harmonic vibrations. The entropy of modes under about 100 cm⁻¹ is damped by Grimme's formula. Only one conformer counts, so entropies and free energies of floppy molecules are rough. All the methods share these terms, and the spin–orbit shift.", "charges_and_bond_orders": "Intrinsic charges and spin populations come from the DFT code's own form of intrinsic atomic orbitals, and bond orders are Wiberg–Mayer indices in similar orbitals.", "spin_orbit_coupling": "Its shift is that of self-consistent two-component PBE0, in a triple-zeta basis with spin–orbit core potentials on heavy atoms. A light degenerate radical has its first-order lowering instead, and a free F, Cl or Br atom has its hydride's shift plus that lowering (an atom's from the DFT code's built-in PBE atom)."}, "check_against_measurements": "On 30 measured transition metals' bond enthalpies (nearly all to F, Cl or methyl, and none of them to Zr or Hf), ωB97M-V is off by a mean of 18 kJ/mol (4.8%), and passes the marks that were set beforehand. Its changes between like molecules are 23% off, and 47 of the 49 clear ones have the right sign. The other methods' mean errors are PBE0-D3(BJ) 3.7%, r²SCAN-D4 6.2%, ωB97M(2) 5.3%, CCSD(T) 3.8% on 25. CCSD(T)'s leaves out 1 case with a free Cu atom or opposed spins, withheld by a rule made after this check showed that such values can be far off.", "check_of_the_search": "Of 139 random reactions that were searched again, with 2.5 times the effort and other random starts, 0 of 263 species and 2 of 32 saddles came out over 4 kJ/mol lower. The largest fall in a barrier was 41 kJ/mol (13%). The reaction enthalpies moved by a mean of 0.1 kJ/mol (0.04%). That leaves out 1 whose repeat hadn't ended.", "products_less_reactants": {"enthalpy_at_298_K_kJ_per_mol": {"ωB97M-V": 400.8, "PBE0-D3(BJ)": 409.8, "r²SCAN-D4": 421.1, "ωB97M(2)": 415.1, "CCSD(T)": 402.0}, "agreement": "The 5 values agree on its sign. They span 20 kJ/mol, or 5% of ωB97M-V's.", "its_parts_kJ_per_mol": {"ωB97M-V electronic energy": 408.0, "spin–orbit shift": -3.8, "PBE0-D3(BJ) zero-point energy": -5.8, "heating to 298 K": 2.3}, "PBE0-D3(BJ)_entropy_at_298_K_J_per_mol_K": 151, "ωB97M-V_Gibbs_energy_at_1_bar_kJ_per_mol": {"298 K": 356, "500 K": 325, "700 K": 293}, "D3(BJ)_dispersion's_part_of_PBE0's_value_kJ_per_mol": 12.5}, "the_broken_bond_in_PBE0-D3(BJ)": {"ligand": "Cl", "distances_Å": {"Mo–Cl": 2.289}, "bond_order": 0.76, "relaxed_force_constant_N_per_m": 235, "ligand's_intrinsic_charge_e": -0.41, "ligand's_Bader_charge_e": -0.57, "electronic_energy_to_part_the_unrelaxed_fragments_kJ_per_mol": 438, "their_relaxation_afterwards_kJ_per_mol": {"the rest": -22, "the ligand": 0}}, "ceilings_on_the_rate": {"method": "A rough ceiling, as no path was searched: the equilibrium constant, times the rate at which the two products would rejoin if every collision of hard spheres 5 Å across did so, and at most kT/h. A barrier to rejoining, a change of spin or the need to line up makes the real rate lower, perhaps by powers of ten. It's the forward rate alone, in the high-pressure limit, so a small molecule at a reactor's pressure can be far slower, and a surface far faster. The rates aren't checked against measurements, and an error of 10 kJ/mol changes one 8-fold at 300 °C. The methods share their entropies, whose error can be tenfold too, and isn't in the spread.", "200 °C": {"log10_of_the_rate_per_s": {"ωB97M-V": -26.5, "PBE0-D3(BJ)": -27.5, "r²SCAN-D4": -28.7, "ωB97M(2)": -28.0, "CCSD(T)": -26.6}, "spread_across_methods_in_powers_of_ten": 2.2, "in_ωB97M-V": {"set_by": "the products' parting", "ΔH_kJ_per_mol": 401, "log10_of_the_prefactor_of_exp(−ΔH/RT)_per_s": 17.8}}, "300 °C": {"log10_of_the_rate_per_s": {"ωB97M-V": -18.7, "PBE0-D3(BJ)": -19.6, "r²SCAN-D4": -20.6, "ωB97M(2)": -20.1, "CCSD(T)": -18.9}, "spread_across_methods_in_powers_of_ten": 1.9, "in_ωB97M-V": {"set_by": "the products' parting", "ΔH_kJ_per_mol": 401, "log10_of_the_prefactor_of_exp(−ΔH/RT)_per_s": 17.8}}, "400 °C": {"log10_of_the_rate_per_s": {"ωB97M-V": -13.3, "PBE0-D3(BJ)": -14.0, "r²SCAN-D4": -14.9, "ωB97M(2)": -14.4, "CCSD(T)": -13.4}, "spread_across_methods_in_powers_of_ten": 1.6, "in_ωB97M-V": {"set_by": "the products' parting", "ΔH_kJ_per_mol": 401, "log10_of_the_prefactor_of_exp(−ΔH/RT)_per_s": 17.8}}}, "species": [{"species": "Mo(NtBu)2Cl2", "name": "bis(tert-butylimido)dichloromolybdenum", "formula": "C8H18Cl2MoN2", "spin": "singlet", "starts_relaxed": {"by the learned potential": 32, "by DFT, until clearly higher": 1}, "in_PBE0-D3(BJ)": {"bonds_to_the_centre": [{"ligand": "NtBu", "count": 2, "distances_Å": {"Mo–N": 1.712}, "bond_order": 1.94, "relaxed_force_constant_N_per_m": 687, "ligand's_intrinsic_charge_e": -0.23}, {"ligand": "Cl", "count": 2, "distances_Å": {"Mo–Cl": 2.288}, "bond_order": 0.76, "relaxed_force_constant_N_per_m": 236, "ligand's_intrinsic_charge_e": -0.41}], "angles_degrees": {"Cl–Mo–Cl": [119], "Cl–Mo–N": [107], "N–Mo–N": [110]}, "centre's_charge_e": {"intrinsic": 1.28, "Bader": 2.2}, "dipole_moment_D": 4.66, "highest_filled_level_eV": -7.25, "orbital_gap_eV": 5.03, "zero_point_energy_kJ_per_mol": 673.1, "entropy_at_298_K_J_per_mol_K": 565, "strongest_harmonic_infrared_bands_[cm⁻¹,km/mol]": [[1245, 112], [1268, 273], [1322, 122], [3056, 110], [3139, 100]], "atoms_Å": "Mo 0.000 0.000 0.000; C 3.742 -0.614 -1.372; C 3.025 0.468 -0.566; C 3.682 0.633 0.803; C 3.025 1.786 -1.334; N 1.672 0.027 -0.368; H 3.256 -0.755 -2.338; H 3.726 -1.562 -0.835; H 4.781 -0.325 -1.542; H 3.167 1.393 1.390; H 4.725 0.933 0.680; H 3.652 -0.306 1.355; H 2.512 1.670 -2.290; H 4.050 2.106 -1.526; H 2.521 2.567 -0.764; C -1.832 3.190 1.638; C -0.536 2.943 0.866; C 0.670 3.268 1.742; C -0.517 3.771 -0.418; N -0.513 1.553 0.506; H -1.861 2.577 2.539; H -1.900 4.241 1.927; H -2.696 2.939 1.022; H 0.679 2.635 2.630; H 0.629 4.312 2.059; H 1.599 3.111 1.195; H 0.398 3.588 -0.981; H -0.572 4.833 -0.175; H -1.367 3.513 -1.050; Cl -0.269 -1.404 1.787; Cl -1.106 -0.468 -1.949"}}, {"species": "Mo(NtBu)2Cl", "name": "bis(tert-butylimido)chloromolybdenum", "formula": "C8H18ClMoN2", "spin": "doublet", "⟨S²⟩_in_ωB97M-V": 0.764, "starts_relaxed": {"by the learned potential": 32, "by DFT, until clearly higher": 2}, "in_PBE0-D3(BJ)": {"bonds_to_the_centre": [{"ligand": "NtBu", "count": 2, "distances_Å": {"Mo–N": 1.726}, "bond_order": 1.95, "relaxed_force_constant_N_per_m": 672, "ligand's_intrinsic_charge_e": -0.31}, {"ligand": "Cl", "count": 1, "distances_Å": {"Mo–Cl": 2.31}, "bond_order": 0.69, "relaxed_force_constant_N_per_m": 211, "ligand's_intrinsic_charge_e": -0.49}], "angles_degrees": {"Cl–Mo–N": [120], "N–Mo–N": [112]}, "centre's_charge_e": {"intrinsic": 1.1, "Bader": 1.87}, "centre's_intrinsic_spin_population": 1.16, "dipole_moment_D": 3.72, "highest_filled_level_eV": -6.34, "orbital_gap_eV": 3.9, "zero_point_energy_kJ_per_mol": 667.3, "entropy_at_298_K_J_per_mol_K": 551, "strongest_harmonic_infrared_bands_[cm⁻¹,km/mol]": [[1264, 280], [1315, 94], [3052, 130], [3135, 110], [3141, 116]], "atoms_Å": "Mo 0.000 0.000 0.000; C -2.439 3.011 1.211; C -2.236 1.536 1.554; C -1.857 1.380 3.024; C -3.504 0.741 1.242; N -1.184 1.028 0.721; H -1.526 3.576 1.403; H -2.699 3.124 0.158; H -3.243 3.433 1.818; H -0.925 1.905 3.234; H -1.723 0.328 3.274; H -2.640 1.791 3.665; H -3.765 0.838 0.188; H -4.336 1.113 1.844; H -3.357 -0.316 1.466; C -1.044 -2.753 2.290; C 0.399 -2.299 2.082; C 1.267 -3.478 1.647; C 0.954 -1.676 3.362; N 0.421 -1.308 1.043; H -1.450 -3.168 1.366; H -1.087 -3.521 3.065; H -1.670 -1.914 2.595; H 0.882 -3.912 0.723; H 2.292 -3.151 1.471; H 1.275 -4.251 2.419; H 1.976 -1.328 3.204; H 0.959 -2.413 4.167; H 0.345 -0.825 3.668; Cl 0.005 -0.315 -2.289"}}, {"species": "Cl", "name": "chlorine atom", "formula": "Cl", "smiles": "[Cl]", "spin": "doublet", "⟨S²⟩_in_ωB97M-V": 0.752}], "run_times": ["search over shapes, conformers and spins, with the learned potential OrbMol-v2, 2 runs (30 to 31 atoms): 210 to 256 s each on 4 vCPUs (AMD EPYC).", "PBE0-D3(BJ) relaxations and vibrations, in the DFT code, 2 runs (30 to 31 atoms): 253 to 741 s each on 16 vCPUs (AMD EPYC).", "single points in four functionals, with PBE0's charges and bond orders, in the DFT code, 2 runs (30 to 31 atoms): 145 to 222 s each on 16 vCPUs (AMD EPYC).", "PBE0-D3(BJ) relaxations and vibrations, in the DFT code (1 atoms): 5 s on 4 vCPUs (Intel Xeon).", "single points in four functionals, with PBE0's charges and bond orders, in the DFT code (1 atoms): 7 s on 4 vCPUs (Intel Xeon).", "PBE0 single points without and with spin–orbit coupling, in the DFT code (31 atoms): 20 s on 16 vCPUs (AMD EPYC).", "CCSD(T) in a triple-zeta basis, and MP2 in a quadruple-zeta one, in the DFT code (31 atoms): 69 s on one H100.", "PBE0 single points without and with spin–orbit coupling, in the DFT code (30 atoms): 180 s on 8 vCPUs (AMD EPYC).", "CCSD(T) in a triple-zeta basis, and MP2 in a quadruple-zeta one, in the DFT code (30 atoms): 265 s on one H200.", "PBE0 single points without and with spin–orbit coupling, in the DFT code (2 atoms): 3 s on 4 vCPUs (AMD EPYC).", "CCSD(T) in a triple-zeta basis, and MP2 in a quadruple-zeta one, in the DFT code (1 atoms): 4 s on 4 vCPUs (AMD EPYC).", "PBE0-D3(BJ) single points of the two unrelaxed fragments, in the DFT code (30 atoms): 21 s on 8 vCPUs (AMD EPYC)."]}